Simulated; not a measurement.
{"formula": "CaMgSi", "space_group": "Pnma", "property": "surface energy and band edges", "of": {"face": "(0 0 1)", "termination": "Ca, with Si at 0.56 Å beneath it as cut"}, "method": {"name": "r²SCAN on a slab, with HSE06 for the band edges that are marked so", "program": "dft", "known_error": "In our tests on ten faces, ionisation energies were on average 0.4 eV off in HSE06 and 0.8 in r²SCAN, and up to 1.1 and 1.7 too low (MgO), and seven faces' affinities 0.3 and 0.4 eV off on average, and up to 0.9 and 1.2; the surface energy is untested."}, "notes": ["The cut breaks 18.1 Ca–Mg (3.29 to 3.30 Å), 12.1 Ca–Si (3.20 Å) and 6.0 Mg–Si (2.83 Å) bonds per nm², for the two new faces together.", "The Ca–Mg pairs were taken for bonds by their distances alone. Here those atoms are at most weakly bonded to each other, so those pairs are better read as contacts.", "The slab is bare and stoichiometric. A learned potential (PET-OMat) chose its cut and starting positions, from which r²SCAN relaxed it, with its middle held. A reconstruction may have been missed."], "caution": "The crystal's structure or ground state is in some doubt; see the notes after the results.", "values": {"surface_energy_J_per_m2": 0.94, "ionisation_energy_eV": 2.41, "electron_affinity_eV": 2.25, "ionisation_energy_hse06_eV": 2.49, "electron_affinity_hse06_eV": 2.2, "gap_at_face_eV": 0.16, "tensile_surface_stress_averaged_over_directions_N_per_m": 0.1, "outer_atoms_move_out_from_slab_middle_A": {"Ca": -0.04}}, "structure": {"cell": {"a": 7.473, "b": 4.426, "c": 8.272}, "sites": [["Ca", "4c", 0.0189, 0.25, 0.1811], ["Mg", "4c", 0.1435, 0.25, 0.5639], ["Si", "4c", 0.271, 0.25, 0.8861]], "relaxed_in": "r²SCAN", "starting_structure": "a measured one from the Crystallography Open Database", "slab": {"atoms": 36, "thickness_A": 24.8, "surface_cell": {"a": 4.43, "b": 7.47, "gamma": 90.0}}}, "ground_state": {"method": "r²SCAN", "program": "dft", "energy_above_hull_meV_per_atom": 0, "magnetic_order": "none"}, "notes_on_the_results": {"notes": ["The remaining notes are on the crystal's structure and ground state.", "Learned potentials relaxed some other structures of this formula and put them higher, and DFT didn't calculate them, so one may still be lower.", "In r²SCAN, a gap as narrow as this crystal's is often half the real one, or less."]}, "run_times": {"this_property": ["The learned potential PET-OMat, first guess at the structure, which DFT may not use (12 atoms): 7 s on 4 vCPUs (Intel Xeon).", "The learned potential PET-OMat, screening and relaxations of candidate slabs, 3 runs (at most 128 atoms): from 35 s (1 face) to 5.6 min (13 faces) on 16 vCPUs, summing to 6.8 min.", "r²SCAN relaxation in a fixed cell, 6 runs (cell with vacuum): from 12 s (24 atoms, 15 k-points, 5 steps) to 28 s (36 atoms, 15 k-points, 4 steps) on 16 vCPUs (AMD EPYC), summing to 2.0 min.", "r²SCAN single point, 5 runs (cell with vacuum): from 10 s (24 atoms, 21 k-points) to 32 s (36 atoms, 28 k-points) on 16 vCPUs (AMD EPYC), summing to 86 s.", "r²SCAN single point, 7 runs: from 13 s (12 atoms, 140 k-points) to 54 s (24 atoms, 28 k-points, cell with vacuum) on 4 vCPUs (AMD EPYC), summing to 2.9 min.", "r²SCAN single point with band energies, 3 runs (36 atoms, cell with vacuum): from 29 s (21 k-points, bands at 21 k-points) to 78 s (28 k-points, bands at 26 k-points) on 16 vCPUs (AMD EPYC), summing to 2.4 min.", "r²SCAN single point with band energies, 2 runs (12 atoms, bands at 1 k-point): 8 s (54 k-points) and 9 s (72 k-points) on 4 vCPUs (AMD EPYC).", "HSE06 single point with band energies, 3 runs (12 atoms, 54 k-points): from 25 s (bands at 1 k-point) to 32 s (bands at 4 k-points) on 16 vCPUs (AMD EPYC), summing to 84 s.", "HSE06 single point, 3 runs (24 atoms, cell with vacuum): from 4.8 min (12 k-points) to 5.5 min (8 k-points) on 16 vCPUs (AMD EPYC), summing to 16 min.", "Together these used 8.1 vCPU-hours.", "These runs were for 3 cuts of its faces together."]}}